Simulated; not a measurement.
{"material": "amorphous Sb₂₄Ge₁₄Te₆₂", "family": "selector and phase-change alloys", "design": {"base": "Te", "second": "Sb", "second_percent": 24, "third": "Ge", "third_percent": 14, "fourth": null, "fourth_percent": 0}, "nominal_atomic_percent": {"Ge": 14.0, "Sb": 24.0, "Te": 62.0}, "method": "One cell of this glass, which learned potentials quenched from the melt and DFT then relaxed. One cell's values scatter about the glass's. The melts were cooled under a load, which was chosen to bring six trial glasses near their measured densities. So fast a quench leaves more disorder than a real glass has, and the composition may really crystallise or unmix. The cells were relaxed in r²SCAN+rVV10 at one k-point, without spin, first by VASP and then more tightly by our DFT code, which moved this cell's atoms by up to 0.34 Å. The density, the neighbours, the spectrum and HSE06's levels are our DFT code's, of the cells as it left them. The moduli, the formation energy and any dielectric constant are VASP's, of the cells as VASP had left them. A cell counts as relaxed if no force is over 0.15 eV/Å. A learned potential proposes how the ions follow a strain or a field, and directions in which it slides are pinned. That can leave one cell's modulus a fifth too high. The moduli are Voigt's averages, an upper bound. Neighbours are counted within 0.4 Å of the sum of their covalent radii but not across four-membered rings, and their means are over the atoms. The mean bond length averages each kind of bond's median. The formation energy is from the elements' crystals and molecules, whose runs had their own cutoff and k-meshes, with no correction. The electrons' responses are plain r²SCAN's. The spectrum is our DFT code's, of independent electrons on a 2×2×2 mesh, with the empty bands raised by HSE06's shift. Tauc's line is fitted where α is 100,000 to 400,000 per cm. The index is at 1550 nm, from that spectrum alone. The index leaves out the defects' absorption, below the Tauc gap or under 0.25 eV in r²SCAN. A nearly gapless cell's index can be a fifth from the others'. The gap between a cell's HSE06 levels is left out where its gap at Γ in r²SCAN+rVV10 is under 0.25 eV, as such a cell may have a lower state with spin.", "check_against_measurements": {"summary": "Against measurements on chalcogenide films and glasses, this method's mean error, and its root-mean-square error in a change, were: density 3% low and 4% (32 cases, and 1 with no value); Young's modulus 14% low and 20% (32 cases); index 7% high and 11% (18 cases); dielectric constant κ 4% high and 24% (8 cases, and 2 with no value); Tauc gap 22% low and 29% (27 cases). Over amorphous materials of all sorts, they were 1% high and 2% for 50 bond lengths, and 1% high and 13% for 53 coordination numbers. Between like materials the Tauc gap did no better than predicting no change. There were too few cases to judge dielectric constant κ. No formation energy or thermal conductivity was compared. The check didn't have our DFT code's relaxation, spectra and levels, so the errors with those are untested.", "properties": {"density": {"bar": "met", "least_change_taken_as_resolved": "10%"}, "Young's modulus": {"bar": "missed, with an error in a change of 20%, against a bar of 13% and 44% for predicting no change", "least_change_taken_as_resolved": "22%"}, "refractive index": {"bar": "missed, with an error in a change of 11%, against a bar of 3.5% and 22% for predicting no change", "least_change_taken_as_resolved": "13%"}, "mean bond length": {"bar": "missed, with an error in a change of 2.7% among films, against a bar of 2% and 22% for predicting no change", "least_change_taken_as_resolved": "4%"}, "mean coordination number": {"bar": "missed, with an error in a change of 13% (15% among films), against a bar of 10% and 69% for predicting no change", "least_change_taken_as_resolved": "17%"}}, "failed": {"Tauc gap, between like materials": "an error in a change of 29%, against a bar of 9% and 24% for predicting no change"}}, "atoms_in_the_cell": {"Ge": 14, "Sb": 24, "Te": 62}, "density_g_per_cm3": 5.729, "youngs_modulus_gpa": null, "mean_coordination": 2.66, "mean_bond_length_angstrom": 2.801, "formation_energy_ev_per_atom": 0.022, "refractive_index": 4.81, "tauc_gap_ev": 0.497, "bulk_modulus_gpa": null, "shear_modulus_gpa": null, "hse06_gap_between_levels_at_gamma_ev": null, "failures": ["It gave no response to a field. As VASP had left it, its gap in r²SCAN is under 0.25 eV, which is too narrow for a finite field."], "structure_from_the_learned_potential": {"cubic_cell_side_angstrom": 14.934, "positions_angstrom": {"Ge": [[14.084, 4.355, 8.777], [10.878, 10.493, 6.084], [6.305, 2.54, 1.336], [2.563, 12.021, 3.629], [3.255, 10.195, 6.997], [11.455, 7.523, 14.399], [14.679, 9.645, 4.65], [4.571, 8.29, 9.468], [3.354, 8.087, 3.89], [5.801, 5.595, 11.828], [1.491, 2.023, 7.301], [8.221, 3.37, 8.775], [12.141, 4.157, 12.58], [7.93, 9.072, 3.726]], "Sb": [[10.066, 10.775, 0.452], [14.45, 2.025, 10.452], [11.77, 7.574, 3.457], [5.655, 5.99, 6.598], [14.75, 6.796, 12.193], [4.121, 5.832, 0.956], [5.025, 0.812, 10.001], [2.885, 11.804, 11.32], [10.347, 9.697, 9.927], [3.636, 8.887, 13.279], [1.58, 14.922, 0.504], [3.031, 3.577, 4.09], [8.053, 14.069, 1.692], [7.863, 2.271, 12.684], [6.919, 12.904, 5.542], [10.737, 2.368, 8.383], [12.967, 14.137, 1.713], [8.555, 12.324, 12.189], [13.937, 11.101, 9.17], [12.867, 4.053, 1.452], [14.898, 14.265, 12.022], [8.351, 5.127, 2.869], [10.558, 13.674, 8.87], [11.046, 14.429, 4.881]], "Te": [[0.542, 2.616, 3.002], [5.956, 2.431, 7.894], [4.652, 13.678, 7.89], [9.243, 8.06, 1.537], [6.011, 12.203, 13.471], [3.215, 0.948, 5.733], [11.437, 4.669, 3.815], [11.998, 12.319, 11.022], [8.44, 7.619, 9.211], [13.661, 6.717, 0.796], [14.299, 0.448, 7.649], [5.932, 6.595, 3.7], [3.714, 2.547, 1.542], [9.089, 11.795, 3.896], [9.695, 7.941, 5.452], [12.754, 9.946, 14.557], [6.545, 8.666, 7.449], [0.816, 12.246, 0.012], [8.768, 0.219, 6.377], [0.239, 14.778, 3.526], [14.046, 7.232, 5.278], [1.424, 9.695, 2.662], [0.398, 4.202, 6.445], [10.619, 4.058, 14.666], [2.041, 9.373, 10.072], [5.122, 2.926, 12.406], [11.614, 5.035, 8.133], [14.743, 3.786, 12.869], [8.402, 4.731, 11.047], [3.441, 12.557, 1.045], [4.866, 8.601, 0.888], [12.311, 8.849, 8.018], [8.793, 11.494, 8.372], [9.057, 9.599, 13.059], [2.483, 0.342, 12.718], [7.876, 0.268, 10.669], [5.987, 8.728, 11.682], [12.486, 12.671, 7.064], [1.268, 13.346, 9.559], [7.161, 4.761, 0.221], [6.977, 11.528, 1.083], [0.52, 6.425, 9.514], [11.907, 6.647, 11.69], [4.491, 5.65, 9.489], [14.664, 9.798, 11.91], [4.715, 10.655, 4.616], [12.483, 10.704, 3.751], [10.955, 1.063, 2.441], [8.34, 4.887, 6.63], [12.649, 1.758, 5.739], [2.336, 2.496, 9.708], [0.796, 11.267, 6.381], [5.351, 11.84, 9.904], [2.684, 7.586, 6.449], [6.341, 0.411, 14.723], [11.367, 2.02, 11.22], [7.436, 2.515, 3.657], [10.033, 13.63, 14.22], [2.942, 6.127, 13.198], [13.752, 0.922, 14.582], [5.64, 14.396, 3.542], [1.792, 5.962, 2.675]]}}, "structure_relaxed_by_dft": {"cubic_cell_side_angstrom": 15.088, "positions_angstrom": {"Ge": [[14.065, 4.521, 8.987], [11.02, 10.67, 6.008], [6.328, 2.474, 1.384], [2.866, 12.146, 3.456], [3.405, 10.357, 6.922], [11.924, 7.384, 15.012], [14.966, 9.858, 4.625], [4.636, 8.414, 9.49], [3.489, 8.17, 3.907], [5.745, 5.661, 11.821], [1.331, 2.152, 7.468], [8.122, 3.481, 8.829], [12.171, 4.207, 12.892], [8.185, 8.908, 3.343]], "Sb": [[10.287, 10.758, 0.424], [14.584, 2.214, 10.578], [12.097, 7.577, 3.548], [5.797, 6.133, 6.567], [14.721, 7.058, 12.396], [3.93, 5.736, 0.631], [5.095, 0.764, 9.985], [2.95, 11.853, 11.36], [10.548, 9.777, 9.958], [3.7, 9.054, 13.396], [1.455, 0.002, 0.503], [3.116, 3.488, 4.219], [7.935, 14.113, 1.767], [7.767, 2.34, 12.791], [7.182, 13.042, 5.609], [10.669, 2.496, 8.715], [13.092, 14.404, 1.827], [8.801, 12.543, 12.336], [14.148, 11.158, 9.089], [12.816, 3.672, 1.854], [0.077, 14.502, 11.909], [8.522, 5.08, 2.681], [10.829, 13.742, 9.0], [11.153, 14.664, 4.978]], "Te": [[0.489, 2.795, 3.241], [5.905, 2.482, 7.865], [4.896, 13.72, 8.019], [9.443, 7.832, 1.045], [6.167, 12.385, 13.461], [3.165, 1.057, 5.995], [11.566, 4.77, 4.143], [12.255, 12.291, 11.034], [8.513, 7.802, 9.291], [14.045, 6.214, 1.028], [14.322, 0.519, 7.847], [6.29, 6.754, 3.614], [3.759, 2.387, 1.735], [9.306, 12.109, 3.869], [9.835, 8.077, 5.291], [12.968, 9.799, 14.994], [6.665, 8.801, 7.496], [0.673, 12.419, 0.222], [8.885, 0.21, 6.497], [0.127, 0.014, 3.648], [14.356, 7.409, 5.282], [1.588, 9.776, 2.661], [0.149, 4.323, 6.626], [10.689, 3.9, 15.028], [2.143, 9.422, 10.146], [5.034, 3.014, 12.522], [11.56, 5.182, 8.614], [14.813, 3.934, 12.956], [8.288, 4.804, 11.126], [3.432, 12.414, 0.725], [5.025, 8.365, 0.739], [12.468, 9.012, 7.966], [8.972, 11.654, 8.539], [9.198, 9.809, 13.129], [2.48, 0.312, 12.899], [7.834, 0.359, 10.69], [6.014, 8.816, 11.754], [12.673, 12.816, 7.056], [1.466, 13.536, 9.592], [7.127, 4.654, 0.165], [6.922, 11.615, 0.926], [0.323, 6.588, 9.705], [11.679, 6.767, 12.297], [4.558, 5.748, 9.409], [14.843, 9.949, 11.955], [4.917, 10.687, 4.519], [12.721, 10.85, 3.791], [10.928, 1.066, 2.505], [8.411, 5.029, 6.728], [12.662, 1.897, 6.034], [2.199, 2.729, 9.845], [0.978, 11.517, 6.288], [5.478, 11.883, 10.04], [2.681, 7.776, 6.45], [6.322, 0.395, 14.859], [11.32, 2.131, 11.533], [7.574, 2.563, 3.651], [10.175, 13.677, 14.508], [2.683, 6.4, 13.143], [13.884, 0.989, 14.811], [5.666, 14.5, 3.728], [1.973, 6.017, 2.695]]}}, "structure_as_vasp_had_left_it": {"cubic_cell_side_angstrom": 15.086, "positions_angstrom": {"Ge": [[14.121, 4.499, 8.872], [10.975, 10.702, 6.066], [6.287, 2.503, 1.302], [2.687, 12.187, 3.627], [3.321, 10.39, 7.03], [11.888, 7.139, 15.032], [14.874, 9.869, 4.654], [4.593, 8.405, 9.518], [3.443, 8.248, 3.985], [5.863, 5.662, 11.849], [1.479, 2.171, 7.345], [8.187, 3.429, 8.818], [12.222, 4.142, 12.764], [8.02, 8.993, 3.484]], "Sb": [[10.347, 10.611, 0.482], [14.645, 2.167, 10.462], [12.013, 7.599, 3.497], [5.774, 6.094, 6.628], [14.706, 7.015, 12.343], [4.084, 5.88, 0.784], [5.081, 0.761, 9.967], [2.912, 11.861, 11.403], [10.484, 9.765, 9.995], [3.67, 9.057, 13.434], [1.464, 0.029, 0.487], [3.177, 3.463, 4.091], [8.129, 14.15, 1.623], [7.787, 2.249, 12.808], [7.202, 13.149, 5.572], [10.746, 2.446, 8.613], [13.05, 14.386, 1.673], [8.653, 12.445, 12.392], [14.069, 11.166, 9.186], [12.906, 3.633, 1.726], [0.079, 14.515, 11.889], [8.453, 5.098, 2.78], [10.73, 13.756, 9.06], [11.225, 14.644, 4.928]], "Te": [[0.46, 2.732, 3.289], [5.965, 2.445, 7.829], [4.875, 13.71, 8.04], [9.276, 7.924, 1.253], [6.068, 12.27, 13.637], [3.328, 1.03, 5.872], [11.548, 4.763, 3.99], [12.151, 12.309, 11.112], [8.468, 7.754, 9.343], [14.19, 6.081, 0.899], [14.498, 0.506, 7.656], [6.201, 6.797, 3.682], [3.682, 2.55, 1.492], [9.335, 12.176, 3.856], [9.815, 8.088, 5.312], [12.979, 9.617, 15.076], [6.642, 8.774, 7.512], [0.703, 12.402, 0.218], [8.955, 0.277, 6.438], [0.122, 15.029, 3.522], [14.262, 7.413, 5.263], [1.534, 9.825, 2.7], [0.305, 4.38, 6.559], [10.751, 3.922, 14.919], [2.084, 9.404, 10.222], [5.082, 3.062, 12.557], [11.604, 5.139, 8.482], [14.866, 3.867, 12.848], [8.383, 4.739, 11.128], [3.393, 12.664, 0.951], [5.008, 8.575, 0.821], [12.436, 9.022, 8.004], [8.893, 11.634, 8.564], [9.187, 9.728, 13.176], [2.515, 0.294, 12.862], [7.816, 0.286, 10.7], [5.984, 8.861, 11.776], [12.61, 12.864, 7.151], [1.465, 13.504, 9.576], [7.225, 4.684, 0.175], [7.007, 11.623, 1.077], [0.367, 6.563, 9.647], [11.797, 6.715, 12.158], [4.585, 5.728, 9.477], [14.735, 9.92, 12.001], [4.812, 10.8, 4.608], [12.666, 10.921, 3.817], [10.939, 1.054, 2.451], [8.423, 5.022, 6.728], [12.759, 1.911, 5.97], [2.266, 2.71, 9.773], [0.878, 11.504, 6.365], [5.445, 11.856, 10.082], [2.654, 7.793, 6.499], [6.31, 0.376, 14.833], [11.376, 2.046, 11.434], [7.425, 2.529, 3.635], [10.113, 13.748, 14.433], [2.784, 6.347, 13.312], [13.841, 1.029, 14.704], [5.667, 14.586, 3.701], [2.017, 6.104, 2.774]]}}, "notes_on_the_results": {"why_null": "Values of hse06_gap_between_levels_at_gamma_ev that aren't known to be sound are left out. Values of youngs_modulus_gpa, bulk_modulus_gpa and shear_modulus_gpa that aren't known to be sound are left out."}, "run_times": ["melt and quench on a learned NEP in LAMMPS, and an anneal on PET-MAD-S 1.6, 6 runs (100 atoms): 1,025 to 1,395 s each on 4 vCPUs (AMD EPYC).", "r²SCAN+rVV10 relaxation in our DFT code, 6 runs (100 atoms): 65 to 432 s each on 8 vCPUs (AMD EPYC, Intel Xeon).", "r²SCAN optical spectrum and HSE06 levels in our DFT code, 6 runs (100 atoms): 132 to 216 s each on 16 vCPUs (AMD EPYC, Intel Xeon)."]}